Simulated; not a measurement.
{"formula": "MgSiO3", "space_group": "R-3", "property": "relaxed structure and ground state", "method": {"name": "SCAN", "program": "VASP 6.6.1", "in_general": "The crystal is relaxed with density functional theory in VASP, a plane-wave PAW code, using SCAN, a meta-GGA functional, with spin. DFT starts from a learned potential's guess (PET-MAD or PET-OMat) where that lies near the starting structure, and from the starting structure too where the guess goes far. A few collinear magnetic orders are tried wherever a moment survives, and the relaxation keeps the starting symmetry unless such an order lowers it. All this is at 0 K, for perfectly ordered crystals, without zero-point energy, spin–orbit coupling, a Hubbard U or long-range dispersion forces. VASP gives the energies, forces and stresses, and our own optimiser moves the atoms and the cell, with the stress corrected for the finite cutoff."}, "values": {"volume_Å3_per_atom": 8.7, "density_g_per_cm3": 3.83, "formation_energy_eV_per_atom": -2.997, "band_gap_eV": 7.11, "least_direct_gap_eV": 7.22, "magnetic_order": "none"}, "structure": {"cell": {"a": 4.722, "c": 13.51}, "sites": [["Mg", "6c", 0, 0, 0.1407], ["Si", "6c", 0, 0, 0.3425], ["O", "18f", 0.0115, 0.3805, 0.9262]], "relaxed_in": "SCAN", "starting_structure": "a calculated one from the Materials Project", "before_relaxation": {"space_group": "R-3", "cell": {"a": 4.787, "c": 13.729}, "sites": [["Mg", "6c", 0, 0, 0.1396], ["Si", "6c", 0, 0, 0.3421], ["O", "18f", 0.0114, 0.3815, 0.9265]]}}, "notes_on_the_results": {"notes": ["Relaxed MgSiO₃: space group R-3, 10 atoms in the primitive cell, 8.70 Å³ per atom, 3.83 g/cm³", "Neighbours: Mg has 6 O (3 at 1.99 and 3 at 2.16 Å) [MgO₆ octahedron, angles 71 to 101°]. Si has 6 O (3 at 1.76 and 3 at 1.83 Å) [SiO₆ octahedron, angles 81 to 98°]. O has 2 Si at 1.76 and 1.83 Å and 2 Mg at 1.99 and 2.16 Å. The shortest Mg–Si distance is 2.73 Å, Si–Si 2.74 Å and Mg–Mg 2.82 Å.", "Formation energy: −2.997 eV per atom, from hcp Mg (space group P6_3/mmc), Si (space group Fd-3m) and O₂ molecules.", "Magnetism: no moments survive from a start with parallel spins.", "Band gap (SCAN): 7.11 eV, indirect, from a point near k = (0.07, 0.17, 0.06) to Γ. The least direct gap is 7.22 eV, at Γ. Here k is in the reciprocal axes of the conventional cell."]}, "run_times": {"this_calculation": ["VASP, SCAN single point, 2 runs (10 atoms): 54 s (4×4×4 k-mesh, spin-polarised, light settings) and 77 s (245 k-points) on 4 vCPUs (Intel Xeon).", "The learned potential PET-OMat, finite-difference Hessian to precondition DFT's relaxation (10 atoms): 9 s on 4 vCPUs (Intel Xeon).", "VASP, SCAN relaxation (10 atoms, 4×4×4 k-mesh, 3 steps): 79 s on 4 vCPUs (Intel Xeon).", "VASP, SCAN single point with band energies (10 atoms, 100 k-points, bands at 200 k-points): 4.9 min on 4 vCPUs (Intel Xeon).", "Together these used 34 vCPU-minutes."]}}